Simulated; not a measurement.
{"formula": "ScZr2N3", "space_group": "Immm", "property": "relaxed structure and formation energy", "method": {"name": "r²SCAN", "program": "dft", "known_error": "On compounds other than oxides and halides in our tests, it missed measured formation enthalpies by 0.06 eV per atom and volumes by 1.6% on average. Its competing phases and elements may have used any of our builds. Put on one zero, their energies agreed within 0.13 meV per atom in nine of ten, but about one magnetic run in fifty ended in another state."}, "notes": ["A learned potential took the relaxation's first steps, and DFT finished it. No distortion of lower symmetry was looked for, except any that an order of spins or orbitals brings, so the crystal may be unstable against one.", "The hull is built from a list of measured and predicted phases of these elements, in the same method. Most of those were relaxed by a learned potential and then loosely by DFT, which in a few left the potential's cell as it was.", "In our tests the cohesive energies of 22 transition metals missed by 0.4 eV per atom on average, and a compound carries its elements' errors in proportion.", "The states at the Fermi level are averaged over about 0.1 eV.", "A label such as N1 counts that element's sites, in the structure's order.", "The formation energy is relative to hcp Sc (ferromagnetic in r²SCAN, unlike the real metal; the moments lower that metal by about 40 meV per Sc atom), ω-Zr (lower in r²SCAN than its usual form) and N₂ molecules.", "Our list of phases has no other structure of this formula, so none was compared."], "structure": {"cell": {"a": 3.218, "b": 4.55, "c": 9.681}, "sites": [["Sc", "2a", 0, 0, 0], ["Zr", "4i", 0, 0, 0.3356], ["N", "2d", 0.5, 0, 0.5], ["N", "4j", 0.5, 0, 0.1644]], "relaxed_in": "r²SCAN", "before_relaxation": {"source": "a calculated one from the Alexandria database", "space_group": "Immm", "cell": {"a": 3.233, "b": 4.576, "c": 9.756}, "sites": [["Sc", "2a", 0, 0, 0], ["Zr", "4i", 0, 0, 0.335], ["N", "2d", 0.5, 0, 0.5], ["N", "4j", 0.5, 0, 0.1636]]}}, "values": {"formation_energy_eV_per_atom": -2.053, "energy_above_hull_meV_per_atom": 2, "cohesive_energy_eV_per_atom": 7.01, "band_gap_eV": 0.0, "states_at_fermi_level_per_eV_per_atom": 0.26, "unenhanced_sommerfeld_coefficient_mJ_per_K2_per_mol_of_atoms": 0.6, "density_g_per_cm3": 6.31, "volume_Å3_per_atom": 11.81, "magnetic_order": "none", "dimensions_of_bonding": 3, "is_polar": false, "nearest_neighbours_Å": {"Sc–N": 2.26, "Zr–N": 2.26}, "neighbours": {"Sc": "6 N (4 at 2.26 and 2 at 2.28 Å), 10 Zr (8 at 3.21 and 2 at 3.25 Å) and 2 Sc at 3.22 Å [ScN₆ octahedron]", "Zr": "6 N (2 at 2.26, 2 at 2.28 and 2 at 2.31 Å), 7 Zr (1 at 3.18, 2 at 3.22 and 4 at 3.24 Å) and 5 Sc (4 at 3.21 and 1 at 3.25 Å) [ZrN₆ octahedron]", "N1": "4 Zr at 2.26 Å and 2 Sc at 2.28 Å", "N2": "2 Sc at 2.26 Å and 4 Zr (2 at 2.28 and 2 at 2.31 Å)"}, "lowest_mixture_of_other_formulas": [{"formula": "ScZrN2", "space_group": "P4/mmm", "share_of_atoms": 0.667, "formation_energy_eV_per_atom": -2.106, "structure_is_from": "OQMD"}, {"formula": "ZrN", "space_group": "P6_3/mmc", "share_of_atoms": 0.333, "formation_energy_eV_per_atom": -1.953, "structure_is_from": "our own calculations"}], "energy_above_that_mixture_meV_per_atom": 2}, "notes_on_the_results": {"notes": ["Through its 6 N, Sc shares edges with 2 Sc and 10 Zr, and corners with 2 Sc (Sc–N–Sc 180°) and 4 Zr. Through its 6 N, Zr shares edges with 5 Sc and 7 Zr, and corners with 2 Sc and 4 Zr (Zr–N–Zr 180°).", "The ZrN in the mixture lies 16 meV per atom below a measured form, which is in space group Fm-3m (COD 1538058).", "The relaxed crystal is itself among the listed phases, one from Alexandria.", "No lower state came from starting with parallel spins."]}, "run_times": {"relaxation_and_ground_state": ["The learned potential PET-MAD, first guess at the structure, which DFT may not use (6 atoms): 15 s on 4 vCPUs (AMD EPYC).", "r²SCAN single point, 5 runs (6 atoms): from 6 s (480 k-points, light settings) to 9 s (1,125 k-points) on 4 vCPUs, summing to 39 s.", "r²SCAN relaxation (6 atoms, 540 k-points, 6 steps): 12 s on 4 vCPUs (AMD EPYC).", "r²SCAN single point with band energies (6 atoms, 576 k-points, bands at 478 k-points): 6 s on 16 vCPUs (AMD EPYC).", "Together these used 6.0 vCPU-minutes."]}}